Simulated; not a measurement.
{"formula": "ZrSn(BO3)2", "space_group": "R-3", "property": "electric field gradients and quadrupole couplings", "method": {"name": "r²SCAN", "program": "dft", "known_error": "In our tests on 74 crystals, 83 quadrupole couplings of various elements lay typically 10% from the measured ones, and within 25% four times in five, though small ones can be far off."}, "notes": ["The gradients are for atoms at rest. Vzz is the tensor's principal value of largest size. A coupling is the size of eQVzz/h, for the isotope's tabulated quadrupole moment Q (Stone, IAEA, INDC(NDS)-0833, 2021).", "Spin–orbit coupling is left out, which can move the gradients at and beside Sn. In our tests it moved some heavy elements' by next to nothing, and Bi's in Bi₂Se₃ by over half.", "The remaining notes are on the crystal's structure and ground state.", "The gap in r²SCAN is typically 20 to 30% too narrow, by our tests."], "caution": "Some of these results are doubtful; see the notes after them.", "structure": {"cell": {"a": 5.043, "c": 16.548}, "sites": [["Zr", "3a", 0, 0, 0], ["Sn", "3b", 0, 0, 0.5], ["B", "6c", 0, 0, 0.2592], ["O", "18f", 0.0382, 0.424, 0.4082]], "relaxed_in": "r²SCAN", "starting_structure": "a calculated one, made by putting other elements into a structure from the Materials Project or the Crystallography Open Database and relaxing it with the learned potential PET-OMat"}, "values": {"sites": {"Zr": {"Vzz_1e21_V_per_m2": -1.89, "asymmetry": 0.0, "isotope": "91Zr", "quadrupole_coupling_size_MHz": 8.03, "highest_NQR_line_MHz": 2.41}, "Sn": {"Vzz_1e21_V_per_m2": -2.4, "asymmetry": 0.0}, "B": {"Vzz_1e21_V_per_m2": 2.7, "asymmetry": 0.0, "Vzz_axis": "along c", "isotope": "11B", "quadrupole_coupling_size_MHz": 2.65, "highest_NQR_line_MHz": 1.33}, "O": {"Vzz_1e21_V_per_m2": -5.25, "asymmetry": 0.9, "isotope": "17O", "quadrupole_coupling_size_MHz": 3.25, "highest_NQR_line_MHz": 0.874}}}, "ground_state": {"method": "r²SCAN", "program": "dft", "energy_above_hull_meV_per_atom": 81, "magnetic_order": "none"}, "notes_on_the_results": {"notes": ["By Löwdin's projections, B's p orbital along the axis of Vzz holds 0.51 electrons, and the two across it 0.64 each on average. These counts move charge from anions to cations, so they compare only between sites with like neighbours, and to about 0.03 electron. In our tests an imbalance of under 0.2 electron followed the gradient poorly.", "Where the asymmetry is near 1, Vzz's sign and axis say little."]}, "run_times": {"this_property": ["r²SCAN single point with electric field gradients (10 atoms, 320 k-points): 8 s on 4 vCPUs (AMD EPYC).", "r²SCAN single point (10 atoms, 320 k-points): 11 s on 4 vCPUs (AMD EPYC).", "Together these used 76 vCPU-seconds."]}}